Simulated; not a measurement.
{"step": "Cu(hfac)2* → Cu(hfac)* + hfac*", "abbreviations": {"hfac": "hexafluoroacetylacetonate, C5HO2F6"}, "face": "θ-CuAl₂(101)", "about": "Part of a network of reactions for the thermal atomic layer deposition of CuAl2 on itself. The slab was cut from the crystal at rev-vdW-DF2's lattice (a = 6.044, c = 4.870 Å), and is 6.3 Å thick, with its lowest 42% of atoms held and Al and Cu outermost. In rev-vdW-DF2 its surface energy is 20% above that of the lowest face that was tried, (001), at chemical potentials midway between those of the film's equilibria with its two neighbouring solids. In rev-vdW-DF2's tests of this slab with Cl, CO and an adatom, a finer k-mesh than the energies' moved an energy of adsorption by up to 0.03 eV (2.5%), a wider cell (where the site was the same) by 0.01 eV (1.1%), and more held layers by 0.11 eV (10.4%), where the percentages are of those energies' mean size. By rev-vdW-DF2's static energies this ending would take up more Al even at the film's Al-poor limit, so a lone fragment here binds to a face that would probably be partly covered. The film is taken to be this form of the crystal, though it may grow in another, or be amorphous.", "method": "Plane-wave PAW DFT in our DFT code. rev-vdW-DF2 made the structures and vibrations, from starts that learned potentials proposed, and r²SCAN+rVV10, optB88-vdW and RPBE are single points on those structures. optB88-vdW is close kin to rev-vdW-DF2, so their agreement shows little, and RPBE has no dispersion, so it binds large fragments too weakly. A star marks what is adsorbed. Each fragment is alone in its cell on a clean face, where a film that grows is crowded and rough. Energies are electronic, with no zero-point energy unless they say so. The slab is Al64Cu32, with its lowest 40 atoms held, in a cell of 1.88 nm² by 25 Å, with a dipole correction. Its k-mesh is 2×2 shifted for structures and 2×2 shifted for energies, which are extrapolated from a Gaussian smearing of 0.2 eV. Each energy had a search for lower electronic states. rev-vdW-DF2's also tested for a magnet, and the other methods have spin only where it found one. Wavenumbers are with the slab held still, so by the reduced mass the stretch of a bond to one of its atoms is too low, by up to about half where that atom is much the lighter. Reactants and products are each at their lowest found, and apart, from runs that aren't among those timed here. For a metal complex that any cycle doses, a whole silane, H2, O2, O3 and N2O, that is only among the forms in which it lands from the gas. Free molecules and solids were relaxed in rev-vdW-DF2 too, in cells and meshes of their own, and each method has one cutoff for them and the slab. Atoms count as bonded within 1.22 times the sum of their covalent radii plus 0.1 Å, and hollows of different stacking aren't told apart.", "search": "The learned potential PET-MAD began 32 scans, and refined the lowest, which it also tried at 24 other places. Another learned potential climbed from 32 copies of the lowest tops. DFT tried 2 of the lowest paths, and a lower one may exist. Moves between sites and conformers are taken to be faster than the step. One calculator jumped between all these structures, which is the likely cause of any warning on its trajectory's energy.", "known_errors": ["Against 15 barriers of small molecules on Ru, Rh, Ir and NiAl, derived from measurements (three are those of functionals that match molecular beams, one of them RPBE), the mean absolute error was 0.41 eV (46% of the mean size) in rev-vdW-DF2, 0.50 (55%) in r²SCAN+rVV10, 0.35 (39%) in optB88-vdW and 0.16 (18%) in RPBE. On average rev-vdW-DF2 put the 7 from the gas 0.56 eV (77%) too low, the 5 splittings on the surface 0.29 eV (31%) too low and the 3 recombinations 0.28 eV (22%) too high. In rev-vdW-DF2, 29 differences between them of over 0.2 eV (0.87 on average) were 58% off, and 86% had the right sign. So rev-vdW-DF2 missed our pass mark (0.2 eV and 25%, with differences under 50% off and 85% right in sign). RPBE met it. Trends between faces are barely tested. No measured case had a halogen, a precursor or a large ligand, or was on Mo or a silicide.", "In all 26 whole reactions that were checked against tabulated enthalpies (of metal halides, carbonyls and RuO₄), all four methods put the way from the gaseous precursor to the film too far uphill, by a mean 1.6 to 1.9 eV a molecule (47% to 57% of the mean size). Their spread doesn't show this error, and how it's shared among the steps is unknown.", "A random 162 steps were searched again on PET-MAD alone, about three times as hard and from another seed. In rev-vdW-DF2 its top was over 0.1 eV lower (about 14% of a typical barrier) in 24, and that much higher in 11. Only 10 of the lower ones were converged saddles that lead to the products, and those were at most 0.5 eV lower.", "As a test of the program alone, VASP made r²SCAN+rVV10 single points on the same structures for 1099 steps of smaller fragments without spin. Its barriers differed from our DFT code's by a mean 0.004 eV (0.6% of their mean size), and by at most 0.03."], "outcome": "In DFT a rough band between a minimum of the reactants and one of the products showed no saddle above both, so the top is the highest minimum on it.", "top_above_the_reactants_eV": {"rev-vdW-DF2": -0.04, "r²SCAN+rVV10": 0.03, "optB88-vdW": -0.12, "RPBE": 0.19, "range": "0.31 eV, of values near zero (0.15 eV without RPBE)"}, "top_above_the_free_molecule_eV": {"rev-vdW-DF2": -3.88, "r²SCAN+rVV10": -4.06, "optB88-vdW": -4.32, "RPBE": -1.4, "range": "2.92 eV, 86% of their mean size (0.44 eV without RPBE)", "signs": "agree"}, "reaction_energy_eV": {"rev-vdW-DF2": -1.54, "r²SCAN+rVV10": -1.68, "optB88-vdW": -1.48, "RPBE": -0.45, "range": "1.23 eV, 96% of their mean size (0.20 eV without RPBE)", "signs": "agree"}, "rates": {"about": "By transition-state theory, at kT/h over the highest in free energy of the top and the two sides, with no tunnelling, diffusion or count of equivalent paths. Where two fragments meet, a constant is per site, and is to be multiplied by both coverages. The adsorbate's atoms vibrate harmonically on a rigid slab, with imaginary modes and those under 50 cm⁻¹ raised to that, which understates the entropy of what is loosely bound.", "°C": [200, 300, 400], "forward": {"rev-vdW-DF2_zero_point_change_to_the_top_eV": -0.03, "rev-vdW-DF2_prefactor_over_the_top_at_300_°C_per_s": "1.4e+13", "log10_rate_constant_per_s": {"rev-vdW-DF2": [13.0, 13.1, 13.1], "r²SCAN+rVV10": [13.0, 13.1, 13.1], "optB88-vdW": [13.0, 13.1, 13.1], "RPBE": [11.3, 11.7, 12.0], "range": [1.7, 1.4, 1.1], "range_without_RPBE": [0.0, 0.0, 0.0]}}, "backward": {"rev-vdW-DF2_zero_point_change_to_the_top_eV": 0.0, "rev-vdW-DF2_prefactor_over_the_top_at_300_°C_per_s": "2.2e+15", "log10_rate_constant_per_s": {"rev-vdW-DF2": [-1.6, 1.5, 3.6], "r²SCAN+rVV10": [-3.0, 0.3, 2.6], "optB88-vdW": [-1.0, 2.0, 4.1], "RPBE": [8.4, 9.7, 10.7], "range": [11.4, 9.4, 8.1], "range_without_RPBE": [2.0, 1.7, 1.5]}}, "from_the_gas": {"about": "Of an ideal gas that is trapped at every collision, and then either leaves or takes this step, on 15 sites a nm².", "collisions_per_site_and_s_at_10_Pa": [3700.0, 3400.0, 3100.0], "log10_chance_per_collision": {"rev-vdW-DF2": [0.0, 0.0, 0.0], "r²SCAN+rVV10": [0.0, 0.0, 0.0], "optB88-vdW": [0.0, 0.0, 0.0], "RPBE": [0.0, 0.0, 0.0], "range": [0.0, 0.0, 0.0], "range_without_RPBE": [0.0, 0.0, 0.0]}}}, "in_rev-vdW-DF2": {"apart": {"Cu(hfac)2*": "Cu to 4 Al and 1 Cu; O to 1 Al (×2); O to 1 Al and 1 Cu", "Cu(hfac)*": "Cu to 5 Al and 1 Cu; O to 1 Al (×2); C to 1 Cu", "hfac*": "O to 1 Al; C to 1 Cu; C to 1 Al; O to 2 Al; F to 1 Al"}, "along_the_path": {"before": {"eV_against_the_top_on_the_structures_mesh": 0.0, "parting_Cu1–O2_Å": 2.41, "bonded": "Cu to 4 Al and 1 Cu; O to 1 Al (×4)"}, "top": {"eV_against_the_top_on_the_structures_mesh": 0.0, "parting_Cu1–O2_Å": 2.41, "bonded": "Cu to 4 Al and 1 Cu; O to 1 Al (×4)"}, "after": {"eV_against_the_top_on_the_structures_mesh": -0.48, "parting_Cu1–O2_Å": 3.47, "bonded": "Cu to 5 Al and 3 Cu; O to 1 Al (×4)"}}, "at_the_top": {"bonds_to_the_slab_Å": {"Cu1–Al(s)": [2.35, 2.51, 2.61, 2.82], "Cu1–Cu(s)": [2.57], "O2–Al(s)": [1.9], "O7–Al(s)": [1.85], "O16–Al(s)": [1.81], "O21–Al(s)": [1.8]}, "own_bonds_Å": {"O2–C3": 1.32, "C3–C4": 1.39, "C4–C6": 1.39, "C6–O7": 1.3, "C6–C8": 1.52, "C8–F9": 1.35, "C8–F10": 1.35, "C8–F11": 1.36, "C3–C12": 1.52, "C12–F13": 1.36, "C12–F14": 1.35, "C12–F15": 1.36, "O16–C17": 1.34, "C17–C18": 1.38, "C18–C20": 1.4, "C20–O21": 1.3, "C20–C22": 1.51, "C22–F23": 1.37, "C22–F24": 1.35, "C22–F25": 1.36, "C17–C26": 1.51, "C26–F27": 1.36, "C26–F28": 1.35, "C26–F29": 1.37}, "bader_charge_e": -3.37, "bader_charges_e": {"Cu1": -0.38, "O2": -1.29, "C3": 0.66, "C4": 0.02, "C6": 0.71, "O7": -1.31, "C8": 1.74, "F9": -0.63, "F10": -0.62, "F11": -0.64, "C12": 1.74, "F13": -0.62, "F14": -0.64, "F15": -0.62, "O16": -1.32, "C17": 0.61, "C18": 0.02, "C20": 0.69, "O21": -1.36, "C22": 1.72, "F23": -0.63, "F24": -0.63, "F25": -0.63, "C26": 1.73, "F27": -0.62, "F28": -0.63, "F29": -0.63}, "work_function_eV": {"clean": 4.58, "with_it": 4.81}, "d_band_centre_of_the_bonded_atoms_when_clean_eV": -3.3, "moment_of_the_cell_μB": 0.18, "largest_move_of_a_slab_atom_Å": 0.49, "wavenumbers_cm-1": "17 25 26 32 34 37 39 41 42 46 62 69 80 87 90 91 105 110 126 132 147 159 163 174 205 233 239 242 260 262 303 314 314 317 342 351 376 441 459 464 468 469 492 495 501 554 562 579 594 617 620 626 639 656 678 703 712 787 789 814 843 883 896 1014 1017 1038 1040 1049 1065 1075 1083 1102 1113 1122 1129 1189 1197 1211 1245 1330 1340 1403 1428 1503 1505 3130 3131", "structure_Å": "Cu1 0.00 0.00 0.17; O2 1.82 0.73 1.57; C3 2.25 0.44 2.79; C4 3.33 1.04 3.42; H5 3.53 0.81 4.46; C6 4.15 1.94 2.75; O7 4.09 2.20 1.47; C8 5.24 2.69 3.49; F9 5.23 2.45 4.81; F10 5.10 4.03 3.30; F11 6.48 2.36 3.02; C12 1.53 -0.68 3.53; F13 2.40 -1.67 3.87; F14 0.55 -1.24 2.79; F15 0.98 -0.23 4.69; O16 -1.78 -0.14 1.54; C17 -1.99 0.30 2.79; C18 -1.47 1.45 3.34; H19 -1.60 1.60 4.41; C20 -0.78 2.44 2.63; O21 -0.68 2.46 1.33; C22 -0.13 3.62 3.33; F23 1.22 3.62 3.14; F24 -0.35 3.61 4.66; F25 -0.59 4.80 2.83; C26 -2.84 -0.65 3.59; F27 -2.30 -1.89 3.66; F28 -3.05 -0.22 4.85; F29 -4.07 -0.80 2.99; Al(s) 0.71 0.63 -1.98; Al(s) 0.24 -2.34 -0.72; Al(s) -0.13 2.77 -0.36; Cu(s) 2.34 -0.90 -0.40; Al(s) -2.60 0.07 -0.07; Al(s) 2.72 1.82 0.29"}}, "notes": ["Another path has a saddle in rev-vdW-DF2, at +0.22 eV from this top.", "Past the top further bonds part, to give Cu* + 2 hfac*, so the path doesn't end at the equation's products, and any backward rate follows only from detailed balance.", "In rev-vdW-DF2, optB88-vdW the top lies below the reactants or the products, so the barrier is only the rise to the higher of those."], "doubts": ["Some of these results are doubtful; see the notes after them."], "notes_on_the_results": {"doubts": ["hfac* moves an atom of the slab by 0.81 Å, so it doesn't simply lie on the face as that was cut.", "The top had the program's warning on its electronic state: changed order.", "On PET-MAD the molecule broke as it landed in 22 of 112 tries, so it probably also has a faster way to split than this one."]}, "run_times": ["a search for a fragment's poses with the learned potential PET-MAD (125 atoms): 2,311 s on 16 vCPUs (AMD EPYC).", "a search for a step's saddles with the learned potential PET-MAD (125 atoms): 2,549 s on 16 vCPUs (Intel Xeon).", "rev-vdW-DF2 search for a saddle and its ends in our DFT code, with the learned potential PET-MAD choosing the steps, 2 runs (125 atoms): 446 to 5,628 s each on 16 vCPUs (AMD EPYC).", "rev-vdW-DF2 relaxation of a slab in our DFT code (96 atoms): 142 s on 16 vCPUs (Intel Xeon).", "rev-vdW-DF2 single point on a slab in our DFT code, with a search for lower electronic states, 3 runs (96 to 125 atoms): 40 to 717 s each on 16 vCPUs (AMD EPYC, Intel Xeon).", "r²SCAN+rVV10 single point on a slab in our DFT code, with a search for lower electronic states, 2 runs (96 to 125 atoms): 136 to 686 s each on 16 vCPUs (Intel Xeon).", "optB88-vdW single point on a slab in our DFT code, with a search for lower electronic states, 2 runs (96 to 125 atoms): 31 to 250 s each on 16 vCPUs (AMD EPYC).", "RPBE single point on a slab in our DFT code, with a search for lower electronic states, 2 runs (96 to 125 atoms): 27 to 197 s each on 16 vCPUs (AMD EPYC).", "searches for saddles and their ends with a learned potential, and not DFT (125 atoms): 43 s on one shared H100.", "rev-vdW-DF2 force constants of an adsorbate by finite differences in our DFT code, 5 runs (125 atoms): 1,728 to 5,054 s each on 16 vCPUs (AMD EPYC, Intel Xeon)."]}